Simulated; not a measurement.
{"formula": "Sr2BiZrO6", "space_group": "P2_1/c", "property": "electric field gradients and quadrupole couplings", "method": {"name": "r²SCAN", "program": "dft", "known_error": "In our tests on 74 crystals, 83 quadrupole couplings of various elements lay typically 10% from the measured ones, and within 25% four times in five, though small ones can be far off."}, "notes": ["The gradients are for atoms at rest. Vzz is the tensor's principal value of largest size. A coupling is the size of eQVzz/h, for the isotope's tabulated quadrupole moment Q (Stone, IAEA, INDC(NDS)-0833, 2021, and for Bi arXiv:2503.19488). A site's number counts its element's sites in the structure's order. The gradients are calculated with harder PAW data than usual, which can change the gradients at elements other than Bi by about a tenth.", "Spin–orbit coupling is left out, which can move the gradients at and beside Bi. In our tests it moved some heavy elements' by next to nothing, and Bi's in Bi₂Se₃ by over half."], "caution": "Some of these results are doubtful; see the notes after them.", "structure": {"cell": {"a": 5.871, "b": 5.99, "c": 10.209, "beta": 125.04}, "sites": [["Sr", "4e", 0.2603, 0.0437, 0.7497], ["Bi", "2a", 0, 0, 0], ["Zr", "2d", 0.5, 0, 0.5], ["O", "4e", 0.167, 0.0315, 0.2585], ["O", "4e", 0.2605, 0.6988, 0.0468], ["O", "4e", 0.3536, 0.2146, 0.05]], "relaxed_in": "r²SCAN", "starting_structure": "a calculated one from the Alexandria database"}, "values": {"sites": {"Sr": {"Vzz_1e21_V_per_m2": -5.14, "asymmetry": 0.07, "isotope": "87Sr", "quadrupole_coupling_size_MHz": 37.9, "highest_NQR_line_MHz": 6.31}, "Bi": {"Vzz_1e21_V_per_m2": 3.58, "asymmetry": 0.96, "Vzz_axis": "at 48° to its shortest bond (to O)", "isotope": "209Bi", "quadrupole_coupling_size_MHz": 36.5, "highest_NQR_line_MHz": 5.61}, "Zr": {"Vzz_1e21_V_per_m2": 1.38, "asymmetry": 0.49, "isotope": "91Zr", "quadrupole_coupling_size_MHz": 5.89, "highest_NQR_line_MHz": 1.69}, "O1": {"Vzz_1e21_V_per_m2": 6.17, "asymmetry": 0.08, "isotope": "17O", "quadrupole_coupling_size_MHz": 3.82, "highest_NQR_line_MHz": 1.14}, "O2": {"Vzz_1e21_V_per_m2": 5.92, "asymmetry": 0.27, "isotope": "17O", "quadrupole_coupling_size_MHz": 3.67, "highest_NQR_line_MHz": 1.08}, "O3": {"Vzz_1e21_V_per_m2": 6.07, "asymmetry": 0.27, "isotope": "17O", "quadrupole_coupling_size_MHz": 3.76, "highest_NQR_line_MHz": 1.11}}}, "ground_state": {"method": "r²SCAN", "program": "dft", "energy_above_hull_meV_per_atom": 55, "magnetic_order": "none"}, "notes_on_the_results": {"notes": ["By Löwdin's projections, Bi's p orbital along the axis of Vzz holds 0.54 electrons, and the two across it 0.55 each on average. These counts move charge from anions to cations, so they compare only between sites with like neighbours, and to about 0.03 electron. In our tests an imbalance of under 0.2 electron followed the gradient poorly.", "At Sr, Zr, O1, O2 and O3, a coarser mesh of k-points may change the gradient by up to a quarter, or by 0.04 × 10²¹ V/m² where it is small.", "Where the asymmetry is near 1, Vzz's sign and axis say little.", "The remaining notes are on the crystal's structure and ground state.", "By the formula's charges, its Bi has a partly filled s shell, so in the real crystal those ions may split into two valences and open a gap. In our tests BaBiO₃, SrBiO₃ and BiO₂ were metals with one Bi site, but had gaps in lower forms with two."]}, "run_times": {"this_property": ["r²SCAN single point with electric field gradients, 2 runs (20 atoms, 800 eV cutoff): 32 s (294 k-points) and 1.7 min (640 k-points) on 16 vCPUs (AMD EPYC).", "r²SCAN single point (20 atoms, 294 k-points): 25 s on 16 vCPUs (AMD EPYC).", "Together these used 43 vCPU-minutes."]}}